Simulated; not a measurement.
{"property": "core-level binding energies and their shifts (XPS)", "surface": "bare RuAl(110)", "species": "Ta(NMe2)5 (pentakis(dimethylamido)tantalum), after a reaction on the surface. It is split into C8H24N4Ta (bonded to the surface's Al and Ru), C2H5N (bonded to the surface's Al and Ru) and H (bonded to the surface's Ru). Within the adsorbate 1 Ta–N and 1 C–H bonds opened.", "series": ["Core levels of the products of the adsorption of compounds of Ta on bare RuAl(110), changing the ligands", "Core levels of the products of the adsorption of Ta(NMe2)5 on bare silicides and aluminides, changing the compound"], "slab": "The slab was cut from the bulk crystal, with 4 atomic layers. The lowest 2 are held at the bulk's places. Here its cell has 32 Ru, 32 Al, Ta, 10 C, 5 N and 30 H in all, on 1.00 nm², which makes 1.00 of the added species per nm².", "definition": "A binding energy is the energy that takes one electron out of that atom's core shell, with the other electrons relaxed and the nuclei held, as in the main line of an X-ray photoelectron spectrum (XPS). It counts from the Fermi level. For a shift from a gas, the clean face's work function is added. A shift is this line less the other, so that a positive one is a higher binding energy. Its initial-state part is the change in the depth of the shell's Kohn–Sham level without a hole, and its final-state part is the rest, which is negative where the hole is better screened. Satellites, multiplets and vibrations are left out.", "method": "Plane-wave PAW DFT in VASP 6.6.1, in r²SCAN, RPBE and PBEsol, all on that one structure, with a cutoff of 450 eV, real-space projectors, Gaussian smearing of 0.15 eV, a Γ-centred 3×3 mesh, and the Coulomb kernel cut off across the vacuum. The PAW files are Ru, Al_GW, Ta_pv, C, N_GW and H. Each energy is the difference of two self-consistent total energies, with and without the hole (ΔSCF). The hole is spherical and has no spin, and the rest of the core is frozen. The runs have no spin. The electron goes to the Fermi level. Our own classical correction, for a charge and its mirror image with the calculated dipole, takes out the repulsion of the hole's periodic images. Charges are Bader's, from critic2, and count the hole's own. They're only a rough guide to a shift, since a hole makes its atom's basin swell, and the border between two atoms of one element moves easily. So a species' gain of Bader electrons overstates what the hole draws from the slab, most of all where its atom is bonded to the surface. A bond here is a distance within about 0.4 Å of the sum of two covalent radii.", "scale": "The calculation gives only differences, so each functional is made to match one measured line of each element, which no shift depends on: Ta 4f7/2 at 21.6 eV from the Fermi level in tantalum (as given by the X-Ray Data Booklet); N 1s at 405.52 eV in NH3 gas (as given by Jana and Herbert, 2023); C 1s at 290.84 eV in CH4 gas (as given by Wang and Chong, 2025); Ru 3d5/2 at 280 eV from the Fermi level in ruthenium (as given by the X-Ray Data Booklet); Al 2p3/2 at 72.7 eV from the Fermi level in aluminium (as given by Preobrajenski et al., 2021).", "known_errors": "Our lab check was on faces of metals, clean and with atoms or small molecules. r²SCAN missed 19 measured shifts of the substrate's own top atoms by 0.07 eV on average, or 20% of their mean size (RPBE by 0.06 eV and PBEsol by 0.06 eV), and by 0.1 at most, and had the right sign in 15 of the 15 of 0.2 eV or more. It missed 34 binding energies by 0.20 eV on average, or 0.05% (RPBE by 0.26 eV and PBEsol by 0.27 eV), and by 0.7 at most. In a change of those from one species or surface to another it missed by 0.29 eV, or 23% of the changes' mean size. That met our own marks. It had no case like this one, with such a species on this sort of substrate, so these values' errors may be larger. A transition metal's own line in a compound is less sure: r²SCAN missed 6 measured shifts of Ti, Cr, Fe and Co between gases by 0.45 eV on average, or 18% (HSE06 by 0.30 eV). The scale of Ta, Ru and Al is set in a metallic crystal, and carries over to other materials less well. On such scales r²SCAN's binding energies of gases were off from measurements by -0.1 to +0.1 eV for Sn, -1.2 to -0.3 eV for Ti, -1.1 to -0.3 eV for Cr, +0.3 to +0.4 eV for Fe and +0.2 to +0.9 eV for Co (at most 0.3%), and no other element was tested. A distance between such a line and another element's has that error too, and shifts between like compounds should be surer. On the molecules by which we chose the PAW files, r²SCAN's shifts differed on average from those of all-electron PySCF, whose whole core relaxes, by 0.19 eV for Ta (6%; 3 molecules; 0.07 eV in the final-state part alone), 0.04 eV for N (1%; 8 molecules; 0.02 eV in the final-state part alone), 0.05 eV for C (1%; 10 molecules; 0.03 eV in the final-state part alone), 0.34 eV for Ru (5%; 3 molecules; 0.07 eV in the final-state part alone) and 0.15 eV for Al (6%; 6 molecules; 0.09 eV in the final-state part alone). In tests on Al, Cu or Ru, a line moved by 0.02 eV on average and 0.07 at most with the holes twice as far apart, at the same coverage (6 holes, in PBEsol); by 0.01 eV on average and 0.02 at most with a finer k-mesh (6 holes, in PBEsol); by 0.04 eV on average and 0.14 at most with a cutoff of 600 eV and exact projectors (6 holes, in r²SCAN). At the top of a tall species the holes' distance moved one by 0.11 eV. No thicker slab of a metal was tested. No shift of a surface species from a free molecule was checked against measurements, and such a one also has the error of the face's vacuum level. The lines are for this coverage, and include the field of the species in the other cells. In three PBEsol tests outside metals, a quarter of the coverage moved a line by 0.14 to 0.37 eV, or 14 to 27% of the species' change to the vacuum level. A line also depends on its structure: bonds 0.02 Å shorter moved one molecule's Hf 4f by 0.22 eV.", "substrate": {"about": "Its own lines are of a hole in a supercell of 128 atoms of the bulk crystal, at the slab's calculated lattice. The scales' crystals have lattices of their own, so even a pure metal's line can differ a little from the one that sets its scale.", "binding_energy_eV": {"Ru 3d5/2": {"r²SCAN": 278.67, "RPBE": 278.71, "PBEsol": 278.68}, "Al 2p3/2": {"r²SCAN": 71.62, "RPBE": 71.71, "PBEsol": 71.67}}, "clean_face's_work_function_eV": {"r²SCAN": 4.75, "RPBE": 4.58, "PBEsol": 4.8}, "work_function_with_the_species_in_r²SCAN_eV": 2.99}, "lines": [{"line": "Ta 4f7/2", "atom": "Ta1", "which_is": "Ta in C8H24N4Ta, bonded to 4 N, and to 2 Ru and 2 Al of the surface", "atoms_like_it_with_itself": 1, "bond_lengths_ang": {"N": [2.01, 2.04, 2.17, 2.22], "surface Ru": [2.64, 2.69], "surface Al": [3.09, 3.3]}, "height_over_the_clean_face's_outermost_heavy_atom_ang": 2.5, "binding_energy_eV": {"r²SCAN": 23.96, "RPBE": 23.73, "PBEsol": 23.63}, "shifts": [{"from": "free Ta(NMe2)5's Ta bonded to 5 N", "eV": {"r²SCAN": -0.67, "RPBE": -0.7, "PBEsol": -0.47}, "initial-state_part_in_r²SCAN_eV": 1.69, "final-state_part_in_r²SCAN_eV": -2.36}], "in_r²SCAN": {"bader_charge_without_and_with_the_hole_e": [2.14, 1.65], "species'_gain_of_bader_electrons_with_the_hole": 1.18, "correction_for_the_hole's_images_already_included_eV": 0.0}}, {"line": "N 1s", "atom": "N2", "which_is": "N in C2H5N, bonded to 2 C, and to Al and Ru of the surface", "atoms_like_it_with_itself": 1, "bond_lengths_ang": {"C": [1.39, 1.46], "surface Al": [2.04], "surface Ru": [2.15]}, "height_over_the_clean_face's_outermost_heavy_atom_ang": 1.8, "binding_energy_eV": {"r²SCAN": 398.84, "RPBE": 398.86, "PBEsol": 399.03}, "shifts": [{"from": "free Ta(NMe2)5's N bonded to 2 C and Ta (the mean of 5 such atoms, at 402.88 eV in r²SCAN, which lie from 402.74 to 403.32)", "eV": {"r²SCAN": 0.7, "RPBE": 0.61, "PBEsol": 0.78}, "initial-state_part_in_r²SCAN_eV": 3.02, "final-state_part_in_r²SCAN_eV": -2.32}], "in_r²SCAN": {"bader_charge_without_and_with_the_hole_e": [-1.38, -1.28], "species'_gain_of_bader_electrons_with_the_hole": 0.73, "correction_for_the_hole's_images_already_included_eV": 0.0}}, {"line": "C 1s", "atom": "C3", "which_is": "C in C2H5N, bonded to 2 H and N, and to Ru of the surface", "atoms_like_it_with_itself": 1, "bond_lengths_ang": {"H": [1.08, 1.09], "N": [1.39], "surface Ru": [2.12]}, "height_over_the_clean_face's_outermost_heavy_atom_ang": 2.1, "binding_energy_eV": {"r²SCAN": 284.81, "RPBE": 284.82, "PBEsol": 284.92}, "shifts": [{"from": "free Ta(NMe2)5's C bonded to 3 H and N", "eV": {"r²SCAN": -1.11, "RPBE": -1.19, "PBEsol": -0.93}, "initial-state_part_in_r²SCAN_eV": 1.96, "final-state_part_in_r²SCAN_eV": -3.07}], "in_r²SCAN": {"bader_charge_without_and_with_the_hole_e": [0.32, -0.73], "species'_gain_of_bader_electrons_with_the_hole": 0.84, "correction_for_the_hole's_images_already_included_eV": 0.0}}, {"line": "N 1s", "atom": "N4", "which_is": "N in C8H24N4Ta, bonded to 2 C and Ta, and to Ru of the surface", "atoms_like_it_with_itself": 2, "bond_lengths_ang": {"C": [1.46, 1.46], "Ta": [2.17], "surface Ru": [2.2]}, "height_over_the_clean_face's_outermost_heavy_atom_ang": 2.5, "binding_energy_eV": {"r²SCAN": 398.5, "RPBE": 398.54, "PBEsol": 398.7}, "shifts": [{"from": "free Ta(NMe2)5's N bonded to 2 C and Ta (the mean of 5 such atoms, at 402.88 eV in r²SCAN, which lie from 402.74 to 403.32)", "eV": {"r²SCAN": 0.36, "RPBE": 0.29, "PBEsol": 0.45}, "initial-state_part_in_r²SCAN_eV": 2.43, "final-state_part_in_r²SCAN_eV": -2.07}], "in_r²SCAN": {"bader_charge_without_and_with_the_hole_e": [-1.18, -1.17], "species'_gain_of_bader_electrons_with_the_hole": 0.72, "range_of_the_like_atoms'_initial-state_shifts_from_this_one_eV": [0.0, 0.1], "correction_for_the_hole's_images_already_included_eV": -0.01}}, {"line": "N 1s", "atom": "N5", "which_is": "N in C8H24N4Ta, bonded to 2 C and Ta", "atoms_like_it_with_itself": 1, "bond_lengths_ang": {"C": [1.45, 1.45], "Ta": [2.04]}, "height_over_the_clean_face's_outermost_heavy_atom_ang": 4.2, "doubt": "With a hole in every cell the work function is under 2 eV, so the species probably draws too many electrons. In one such test, putting the holes twice as far apart cut those by 30%, and the line by 0.11 eV. The hole draws much of an electron from the slab, although it lies over 4 Å above the surface. That state may be weak in a spectrum, whose main line would then lie higher.", "binding_energy_eV": {"r²SCAN": 398.29, "RPBE": 398.3, "PBEsol": 398.46}, "shifts": [{"from": "free Ta(NMe2)5's N bonded to 2 C and Ta (the mean of 5 such atoms, at 402.88 eV in r²SCAN, which lie from 402.74 to 403.32)", "eV": {"r²SCAN": 0.16, "RPBE": 0.05, "PBEsol": 0.2}, "initial-state_part_in_r²SCAN_eV": 1.76, "final-state_part_in_r²SCAN_eV": -1.6}], "in_r²SCAN": {"bader_charge_without_and_with_the_hole_e": [-1.27, -1.19], "species'_gain_of_bader_electrons_with_the_hole": 0.84, "correction_for_the_hole's_images_already_included_eV": -0.1}}, {"line": "N 1s", "atom": "N6", "which_is": "N in C8H24N4Ta, bonded to 2 C and Ta", "atoms_like_it_with_itself": 1, "bond_lengths_ang": {"C": [1.45, 1.46], "Ta": [2.01]}, "height_over_the_clean_face's_outermost_heavy_atom_ang": 3.3, "binding_energy_eV": {"r²SCAN": 398.39, "RPBE": 398.38, "PBEsol": 398.54}, "shifts": [{"from": "free Ta(NMe2)5's N bonded to 2 C and Ta (the mean of 5 such atoms, at 402.88 eV in r²SCAN, which lie from 402.74 to 403.32)", "eV": {"r²SCAN": 0.25, "RPBE": 0.13, "PBEsol": 0.29}, "initial-state_part_in_r²SCAN_eV": 2.11, "final-state_part_in_r²SCAN_eV": -1.86}], "in_r²SCAN": {"bader_charge_without_and_with_the_hole_e": [-1.24, -1.18], "species'_gain_of_bader_electrons_with_the_hole": 0.78, "correction_for_the_hole's_images_already_included_eV": -0.04}}, {"line": "C 1s", "atom": "C7", "which_is": "C in C2H5N, bonded to 3 H and N", "atoms_like_it_with_itself": 1, "bond_lengths_ang": {"H": [1.09, 1.1, 1.12], "N": [1.46]}, "height_over_the_clean_face's_outermost_heavy_atom_ang": 2.5, "binding_energy_eV": {"r²SCAN": 285.77, "RPBE": 285.72, "PBEsol": 285.71}, "shifts": [{"from": "free Ta(NMe2)5's C bonded to 3 H and N", "eV": {"r²SCAN": -0.15, "RPBE": -0.29, "PBEsol": -0.13}, "initial-state_part_in_r²SCAN_eV": 2.21, "final-state_part_in_r²SCAN_eV": -2.36}], "in_r²SCAN": {"bader_charge_without_and_with_the_hole_e": [0.32, -0.76], "species'_gain_of_bader_electrons_with_the_hole": 0.65, "correction_for_the_hole's_images_already_included_eV": -0.01}}, {"line": "C 1s", "atom": "C8", "which_is": "C in C8H24N4Ta, bonded to 3 H and N", "atoms_like_it_with_itself": 8, "bond_lengths_ang": {"H": [1.09, 1.1, 1.11], "N": [1.46]}, "height_over_the_clean_face's_outermost_heavy_atom_ang": 2.8, "binding_energy_eV": {"r²SCAN": 285.51, "RPBE": 285.45, "PBEsol": 285.43}, "shifts": [{"from": "free Ta(NMe2)5's C bonded to 3 H and N", "eV": {"r²SCAN": -0.41, "RPBE": -0.55, "PBEsol": -0.42}, "initial-state_part_in_r²SCAN_eV": 1.74, "final-state_part_in_r²SCAN_eV": -2.15}], "in_r²SCAN": {"bader_charge_without_and_with_the_hole_e": [0.28, -0.79], "species'_gain_of_bader_electrons_with_the_hole": 0.62, "range_of_the_like_atoms'_initial-state_shifts_from_this_one_eV": [-0.33, 0.27], "correction_for_the_hole's_images_already_included_eV": -0.02}}, {"line": "Ru 3d5/2", "atom": "Ru9", "which_is": "surface Ru bonded to H, 6 Al and 4 Ru, and to C and N of the species", "atoms_like_it_with_itself": 1, "bond_lengths_ang": {"H": [1.66], "Al": [2.54, 2.57, 2.67, 2.7, 2.7, 2.71], "Ru": [2.95, 3.04, 3.05, 3.14], "species C": [2.12], "species N": [2.15]}, "height_over_the_clean_face's_outermost_heavy_atom_ang": 0.2, "binding_energy_eV": {"r²SCAN": 279.62, "RPBE": 279.61, "PBEsol": 279.55}, "shifts": [{"from": "the substrate's own line", "eV": {"r²SCAN": 0.96, "RPBE": 0.9, "PBEsol": 0.86}, "initial-state_part_in_r²SCAN_eV": 0.77, "final-state_part_in_r²SCAN_eV": 0.19}], "in_r²SCAN": {"bader_charge_without_and_with_the_hole_e": [-1.01, -1.05], "correction_for_the_hole's_images_already_included_eV": 0.0}}, {"line": "Al 2p3/2", "atom": "Al10", "which_is": "surface Al bonded to 6 Ru and 2 Al, and to N and Ta of the species", "atoms_like_it_with_itself": 1, "bond_lengths_ang": {"Ru": [2.57, 2.6, 2.62, 2.71, 2.71, 2.75], "Al": [2.93, 2.99], "species N": [2.04], "species Ta": [3.3]}, "height_over_the_clean_face's_outermost_heavy_atom_ang": 0.2, "binding_energy_eV": {"r²SCAN": 72.55, "RPBE": 72.6, "PBEsol": 72.57}, "shifts": [{"from": "the substrate's own line", "eV": {"r²SCAN": 0.93, "RPBE": 0.9, "PBEsol": 0.89}, "initial-state_part_in_r²SCAN_eV": 0.92, "final-state_part_in_r²SCAN_eV": 0.01}], "in_r²SCAN": {"bader_charge_without_and_with_the_hole_e": [1.87, 0.6], "correction_for_the_hole's_images_already_included_eV": 0.0}}, {"line": "Ru 3d5/2", "atom": "Ru11", "which_is": "surface Ru bonded to 6 Al and 4 Ru, and to N and Ta of the species", "atoms_like_it_with_itself": 2, "bond_lengths_ang": {"Al": [2.52, 2.55, 2.6, 2.72, 2.8, 2.81], "Ru": [2.91, 3.08, 3.13, 3.24], "species N": [2.22], "species Ta": [2.69]}, "height_over_the_clean_face's_outermost_heavy_atom_ang": 0.3, "binding_energy_eV": {"r²SCAN": 279.17, "RPBE": 279.16, "PBEsol": 279.14}, "shifts": [{"from": "the substrate's own line", "eV": {"r²SCAN": 0.5, "RPBE": 0.46, "PBEsol": 0.46}, "initial-state_part_in_r²SCAN_eV": 0.48, "final-state_part_in_r²SCAN_eV": 0.02}], "in_r²SCAN": {"bader_charge_without_and_with_the_hole_e": [-1.48, -1.37], "range_of_the_like_atoms'_initial-state_shifts_from_this_one_eV": [0.0, 0.09], "correction_for_the_hole's_images_already_included_eV": 0.0}}, {"line": "Al 2p3/2", "atom": "Al12", "which_is": "surface Al bonded to 6 Ru and 3 Al, and to Ta of the species", "atoms_like_it_with_itself": 1, "bond_lengths_ang": {"Ru": [2.5, 2.52, 2.54, 2.57, 2.6, 2.62], "Al": [2.84, 2.92, 2.94], "species Ta": [3.09]}, "height_over_the_clean_face's_outermost_heavy_atom_ang": -0.1, "binding_energy_eV": {"r²SCAN": 71.71, "RPBE": 71.82, "PBEsol": 71.81}, "shifts": [{"from": "the substrate's own line", "eV": {"r²SCAN": 0.09, "RPBE": 0.11, "PBEsol": 0.14}, "initial-state_part_in_r²SCAN_eV": 0.25, "final-state_part_in_r²SCAN_eV": -0.16}], "in_r²SCAN": {"bader_charge_without_and_with_the_hole_e": [1.77, 0.29], "correction_for_the_hole's_images_already_included_eV": 0.0}}], "agreement_of_the_functionals": {"shifts_whose_sign_they_agree_on": 10, "shifts_whose_sign_they_disagree_on": 0, "other_shifts_within_0.1_eV_of_zero_in_one_or_more": 2, "their_mean_span": "0.14 eV, or 26% of the shifts' mean size"}, "clean_face's_top_atoms'_binding_energies_in_r²SCAN_eV": ["Ru bonded to 6 Al and 4 Ru, 0.0 Å deep: 278.53", "Al bonded to 6 Ru and 4 Al, 0.0 Å deep: 71.71", "Al bonded to 8 Ru and 6 Al, 2.1 Å deep: 71.68", "Ru bonded to 8 Al and 6 Ru, 2.1 Å deep: 278.81"], "structure": {"about": "In Å, with z along the outward normal. The atoms with lines are numbered, and the rest of the species and the slab's nearest atoms follow.", "cell_ang": [[11.907, 0.0, 0.0], [-5.954, 8.42, 0.0], [0.0, 0.0, 23.0]], "atoms": ["Ta1 0.00 0.00 0.00", "N2 -0.55 -3.61 -0.74", "C3 -1.87 -3.86 -0.41", "N4 2.12 -0.46 -0.04", "N5 -0.14 -1.16 1.67", "N6 0.33 1.81 0.81", "C7 0.42 -4.37 0.05", "C8 3.13 0.52 0.34", "Ru9 -1.52 -4.69 -2.32", "Al10 -0.11 -2.37 -2.30", "Ru11 -1.59 -0.23 -2.16", "Al12 -0.03 1.71 -2.58", "C 2.66 -1.75 0.39", "H 4.09 0.29 -0.17", "H 2.84 1.53 0.09", "H 3.33 0.47 1.42", "H 1.96 -2.55 0.19", "H 2.89 -1.74 1.46", "H 3.60 -1.97 -0.13", "C -0.14 1.98 2.19", "C 0.88 3.08 0.39", "H 0.70 2.16 2.87", "H -0.69 1.11 2.54", "H -0.81 2.86 2.26", "H 1.44 2.98 -0.56", "H 1.59 3.46 1.14", "H 0.10 3.84 0.26", "H -2.52 -3.00 -0.31", "H -2.04 -4.59 0.39", "H 0.65 -3.82 0.97", "H 1.40 -4.47 -0.49", "H 0.05 -5.36 0.29", "C 0.84 -1.05 2.74", "C -1.26 -1.92 2.19", "H 1.65 -0.38 2.48", "H 1.26 -2.03 3.01", "H 0.36 -0.65 3.65", "H -1.76 -1.39 3.02", "H -2.00 -2.12 1.43", "H -0.93 -2.89 2.59", "C -3.40 -0.49 0.26", "N -2.20 0.27 -0.09", "C -2.59 1.65 0.29", "H -3.29 -1.55 0.13", "H -3.71 -0.29 1.30", "H -4.28 -0.15 -0.36", "H -3.56 1.90 -0.15", "H -2.69 1.73 1.38", "H -1.86 2.39 -0.06", "H -1.45 -6.05 -1.38", "Ru 1.42 -4.64 -2.56", "Ru -4.48 -0.39 -2.46", "Ru 1.40 3.85 -2.51", "Ru 1.49 -0.36 -2.15", "Al -3.03 -2.50 -2.60", "Ru -1.57 7.98 -2.53", "Ru 1.42 1.71 -4.62", "Ru -1.53 1.72 -4.62", "Al -3.06 -6.69 -2.61", "Al -3.07 1.79 -2.64", "Al -0.04 -6.78 -2.59", "Al 2.90 -2.54 -2.57", "Ru -1.50 -2.45 -4.52", "Ru -1.52 3.85 -2.55", "Al -3.01 -4.58 -4.57", "Al -0.08 -4.60 -4.60", "Ru 1.39 -2.48 -4.55", "Al -3.02 -0.38 -4.56", "Al -0.05 -0.37 -4.52", "Al -0.05 3.84 -4.60", "Ru -1.55 -6.72 -4.61", "Al -0.04 5.96 -2.53"]}, "run_times": ["the ground state of a slab in VASP, in PBEsol and then RPBE and then r²SCAN (110 atoms): 1,579 s on 16 vCPUs (AMD EPYC).", "a core hole of a slab in VASP, in PBEsol and then RPBE and then r²SCAN, 12 runs (110 atoms): 993 to 2,132 s each on 16 vCPUs (AMD EPYC, Intel Xeon)."]}